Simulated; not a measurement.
{"formula": "Y3Ru3Zn8", "space_group": "Immm", "property": "Bader charges", "method": {"name": "r²SCAN, with Bader's analysis of the density", "program": "our DFT code", "known_error": "In our tests on over 100 crystals, our DFT code's and VASP's mean charges of an element differed by 0.01 e in the median, and by about 0.3 e at most, in perchlorates, where our DFT code's match a calculation with all the electrons."}, "notes": ["Sites are numbered by element in the order of the structure's list, and are given only where an element's atoms differ by 0.05 e or more.", "A Bader charge is not an oxidation state: in a salt it's usually smaller, and in an alloy it also counts how the atoms share the space.", "Our own script averages the atoms' charges, and gives any maximum of the density on a bond between two like atoms of a non-metal or metalloid to those atoms.", "Electrons between the atoms, as in an electride, count as an atom's unless the density has a maximum there."], "values": {"mean_charges_e": {"Y": 1.66, "Ru": -0.65, "Zn": -0.38}, "charges_of_unlike_sites_e": {"Ru1": -0.55, "Ru2": -0.71, "Zn1": -0.29, "Zn2": -0.47}, "mean_basin_volumes_Å3": {"Y": 15.6, "Ru": 18.8, "Zn": 17.2}}, "structure": {"cell": {"a": 4.254, "b": 8.994, "c": 12.569}, "sites": [["Y", "2a", 0, 0, 0], ["Y", "4i", 0, 0, 0.3026], ["Ru", "2d", 0.5, 0, 0.5], ["Ru", "4h", 0, 0.1744, 0.5], ["Zn", "8l", 0, 0.2806, 0.1301], ["Zn", "8l", 0, 0.3589, 0.3449]], "relaxed_in": "r²SCAN", "starting_structure": "a calculated one from the Alexandria database"}, "ground_state": {"method": "r²SCAN", "program": "our DFT code", "energy_above_hull_meV_per_atom": 23, "magnetic_order": "none"}, "run_times": {"this_property": ["Our DFT code, r²SCAN single point with Bader charges (14 atoms, 400 k-points): 20 s on 16 vCPUs (AMD EPYC)."]}}